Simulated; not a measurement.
{"formula": "Hf2Pt9Au", "space_group": "P4/mmm", "property": "orbital make-up of the electronic states", "method": {"name": "r²SCAN, with Löwdin's projections of the states", "program": "our DFT code", "known_error": "In our tests on 61 crystals, our DFT code and VASP agreed within 0.05 eV on a centre and 1 point on a share nine times in ten, but another choice of orbitals often changes a share by 10 to 60% of itself, and typically moves a centre by 0.1 eV, or by 0.3 for an early metal's d and 0.7 for a metal's p."}, "notes": ["Our DFT code projects the states on free atoms' orbitals, made orthogonal by Löwdin's method, and our own script averages over energy, so counts and shares are approximate.", "A shell's centre is the mean energy of the middle 80% of its filled states, over all its element's atoms, and its marks are the means around their 10% and 90% points. Its count includes its share of the bonds, so a formally empty shell has one too.", "Energies are from the Fermi level, and states are counted down to −12 eV, or −17 for Hf 5d. A shell may have gaps between its marks, so its centre is a mean and needn't be a level. Weight in a distant band can pull a mark far out, and the centre too.", "Densities of states are of both spins, and are converged to about 5%, except beside narrow peaks and in dips. Those at the Fermi level are averaged over about 0.1 eV, so beside a steep edge they take in its tail.", "The rest of the states lies in shells that aren't named, such as most elements' outer s, or in no orbital, as between the atoms. Most metals' empty p shells aren't projected on, so their neighbours' counts and shares take in part of that weight.", "These states are calculated without spin–orbit coupling, which would split Au 5d, Hf 5d and Pt 5d."], "values": {"filled_shells": {"Hf 5d": {"electrons_per_atom": 2.9, "centre_eV": -3.86, "lower_mark_eV": -6.4, "upper_mark_eV": -1.1}, "Pt 5d": {"electrons_per_atom": 9.0, "centre_eV": -3.42, "lower_mark_eV": -5.9, "upper_mark_eV": -1.0}, "Au 5d": {"electrons_per_atom": 9.7, "centre_eV": -4.18, "lower_mark_eV": -6.1, "upper_mark_eV": -1.4}}, "states_at_the_fermi_level_per_eV_per_atom": 0.64, "mean_states_per_eV_per_atom_in_ranges_from_the_fermi_level": {"−1.5 to 0 eV": 0.9, "−0.3 to 0 eV": 0.81, "0 to 0.3 eV": 0.52, "0 to 1.5 eV": 0.21}, "shares_at_the_fermi_level_percent": {"Pt 5d": 80, "Hf 5d": 5, "Au 5d": 4, "the rest": 11}, "states_at_the_fermi_level_per_eV_per_atom_of_its_element": {"Hf 5d": 0.2, "Pt 5d": 0.69, "Au 5d": 0.28}}, "structure": {"cell": {"a": 3.985, "c": 12.095}, "sites": [["Hf", "2g", 0, 0, 0.3294], ["Pt", "1c", 0.5, 0.5, 0], ["Pt", "2e", 0, 0.5, 0.5], ["Pt", "2h", 0.5, 0.5, 0.3359], ["Pt", "4i", 0, 0.5, 0.1718], ["Au", "1a", 0, 0, 0]], "relaxed_in": "r²SCAN", "starting_structure": "a calculated one from the Alexandria database"}, "ground_state": {"method": "r²SCAN", "program": "our DFT code", "energy_above_hull_meV_per_atom": 11, "magnetic_order": "none"}, "notes_on_the_results": {"notes": ["Within 1.5 eV of the Fermi level the density of states, per eV and atom and averaged over about 0.1 eV, is highest (1.27) at −1.30 eV. Within 1.5 eV of the Fermi level it is lowest (0.054) at +0.90 eV."]}, "run_times": {"this_property": ["Our DFT code, r²SCAN single point with density of states (12 atoms, 243 k-points, 1,734-point k-mesh for the density of states): 24 s on 16 vCPUs (AMD EPYC)."]}}